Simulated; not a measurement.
{"formula": "CaFe2Si2", "space_group": "I4/mmm", "property": "electric field gradients and quadrupole couplings", "method": {"name": "r²SCAN", "program": "dft", "known_error": "In our tests on 74 crystals, none a known magnet or with a U, 83 quadrupole couplings lay typically 10% from the measured ones, but small ones can be far off, and in four salts with nearly degenerate d orbitals Fe's Mössbauer splittings were mostly 1.6 to 3 times too large."}, "notes": ["The gradients are for atoms at rest. Vzz is the tensor's principal value of largest size. A coupling is the size of eQVzz/h, for the isotope's tabulated quadrupole moment Q (Stone, IAEA, INDC(NDS)-0833, 2021).", "The gradients are those of the magnetic state, whose order, uneven filling of the orbitals or slight distortion can give a site a gradient or an asymmetry that the structure's symmetry forbids. Where it makes a site's atoms differ, the largest is given. An NQR line leaves out the hyperfine field of that order, which would split it.", "The remaining notes are on the crystal's structure and ground state.", "r²SCAN puts the magnetic metals Cr, Fe and Co too low in energy beside many of their compounds, so one that has been made can seem unstable, most of all where that element is among its competing phases.", "r²SCAN can give a metal moments that are too large, or that the real one lacks, and can choose the wrong order."], "caution": "Some of these results are doubtful; see the notes after them.", "structure": {"cell": {"a": 3.896, "c": 10.415}, "sites": [["Ca", "2a", 0, 0, 0], ["Fe", "4d", 0, 0.5, 0.25], ["Si", "4e", 0, 0, 0.3796]], "relaxed_in": "r²SCAN", "starting_structure": "a calculated one from the Materials Project"}, "values": {"sites": {"Ca": {"Vzz_1e21_V_per_m2": -1.22, "asymmetry": 0.24, "Vzz_axis": "at 70° to its shortest bond (to Si)", "isotope": "43Ca", "quadrupole_coupling_size_MHz": 1.2, "highest_NQR_line_MHz": 0.256}, "Fe": {"Vzz_1e21_V_per_m2": -1.59, "asymmetry": 0.24}, "Si": {"Vzz_1e21_V_per_m2": 1.84, "asymmetry": 0.03}}}, "ground_state": {"method": "r²SCAN", "program": "dft", "energy_above_hull_meV_per_atom": 33, "magnetic_order": "antiferromagnetic"}, "notes_on_the_results": {"notes": ["At Fe and Si, a coarser mesh of k-points may change the gradient by up to a quarter, or by 0.04 × 10²¹ V/m² where it is small.", "The remaining notes are on the crystal's structure and ground state.", "In its magnetic order, a distortion strains the crystal by up to 1.4% and shifts atoms by up to 0.08 Å, which is averaged out in the structure that is given."]}, "run_times": {"this_property": ["r²SCAN single point with electric field gradients, 2 runs (10 atoms, spin-polarised): 33 s (1,280 k-points) and 67 s (2,880 k-points) on 16 vCPUs (AMD EPYC)."]}}